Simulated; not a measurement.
{"material": "amorphous Si₄₉La₃₈Al₁₃ oxide", "family": "silicate, aluminate and oxynitride glasses", "design": {"Al": 13, "Mg": 0, "Sr": 0, "La": 38, "Y": 0, "Sc": 0, "Ta": 0, "Ti": 0, "nitrogen": 0}, "nominal_atomic_percent": {"Si": 17.85, "La": 13.84, "Al": 4.74, "O": 63.57}, "method": "A learned potential (a NEP fitted to r²SCAN) cooled 16 melts of about 398 atoms from 3690 K at 7 K/ps in LAMMPS. Anions were kept from pairing in the melts, and any percentage of N in the name is of the anions. The densities and neighbours are the potential's, at 300 K, over the 16 that stayed amorphous. The mean coordination counts the anions around a cation, which lie within 2.4 Å of Al, 3.2 Å of La and 2.1 Å of Si. The neighbours are counted in the same way. The rest are means over small cells, which the potential quenched faster. r²SCAN in the DFT code relaxed the atoms without spin, in a cell whose volume the potential had set, and HSE06 was run on the result. A gap lies between a cell's highest filled and lowest empty levels at Γ, so tail and defect states count. The formation energy is from the elements' crystals and O₂ and N₂ molecules, with no correction. The quench is many orders of magnitude faster than any real melt's, and the glass has no hydrogen or pores, so a deposited film may be denser or lighter. This composition may crystallise or unmix when it is really melted.", "check_against_measurements": {"summary": "This method's density was compared with 56 measurements on bulk silicate, aluminate and oxynitride glasses, of which 23 were new after the potential's last refit. It was 4% low on average and 11% low at worst, in the only glass with Ta, and a change between two glasses was off by 3.7% (root mean square). Only one glass had Ti, and every one with nitrogen also had Mg, Sr, Sc, Y or La. The number density is the same quantity over the known mean mass, so it has the same errors. No deposited film was compared, and nor was any gap, formation energy or coordination number.", "properties": {"density": {"bar": "met", "least_change_taken_as_resolved": "8%"}, "number density": {"bar": "met", "least_change_taken_as_resolved": "8%"}}}, "density_g_per_cm3": {"mean": 4.064, "standard_error": 0.012}, "atoms_per_nm3": {"mean": 68.59, "standard_error": 0.181}, "mean_coordination": {"mean": 5.251, "standard_error": 0.011}, "formation_energy_ev_per_atom": {"mean": -3.284, "standard_error": 0.006}, "r2scan_gap_ev": {"mean": 4.479, "standard_error": 0.086}, "hse06_gap_ev": {"mean": 5.732, "standard_error": 0.089}, "each_glass_density_g_per_cm3": [4.116, 4.05, 4.093, 3.999, 4.128, 4.117, 3.983, 4.15, 4.021, 4.038, 4.059, 4.066, 4.061, 4.046, 4.049, 4.054], "neighbours": {"Al": {"O": {"number": 4.129, "distance_angstrom": 1.778}}, "La": {"O": {"number": 7.246, "distance_angstrom": 2.579}}, "Si": {"O": {"number": 4.003, "distance_angstrom": 1.635}}}, "small_cells": {"asked": 6, "relaxed": 6, "with_hse06": 6, "whose_relaxation_ended_early": 0, "with_crystalline_order": 0}, "run_times": ["a learned potential's quench at 7 K/ps in LAMMPS, 4 melts to a run, 4 runs (398 atoms): 3,718 to 3,807 s each on 4 vCPUs (AMD EPYC).", "a learned potential's quench of 6 small cells in LAMMPS (77 atoms): 210 s on 4 vCPUs (AMD EPYC).", "r²SCAN relaxation, 6 runs (77 to 82 atoms): 32 to 75 s each on 16 vCPUs (AMD EPYC, Intel Xeon).", "r²SCAN single point, 6 runs (77 to 82 atoms): 7 to 32 s each on 16 vCPUs (AMD EPYC, Intel Xeon).", "HSE06 single point, 6 runs (77 to 82 atoms): 51 to 130 s each on 16 vCPUs (AMD EPYC, Intel Xeon)."]}